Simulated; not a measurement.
{"formula": "Li3LaAs2", "space_group": "P-3m1", "property": "large polarons", "method": {"name": "r²SCAN, by Fröhlich's model and Feynman's solution of it, from the band masses, the Born charges and the vibrations at Γ", "program": "dft", "known_error": "In our tests on six simple semiconductors and halides, the electrons' coupling lay within 20% of the value that follows from measurements in five (listed by Devreese, arXiv:cond-mat/0004497) and was half of it in CuCl (whose measured phonon we took from memory), and holes, edges of d or f bands and compounds of Pb, Bi or Po weren't tested."}, "notes": ["Spin–orbit coupling is left out. Where an edge is made of the levels of As, other than s levels, it can change that carrier's mass severalfold, and the other values change with the mass.", "Masses are in electron masses, at the polar phonons' energy from each band edge, and α is the Fröhlich coupling. The model leaves out short-range forces, which can trap a carrier whatever its α."], "caution": "Some of these results are doubtful; see the notes after them.", "values": {"electron_frohlich_coupling": 0.798, "electron_polaron_binding_meV": 23, "electron_polaron_mass_m_e": 0.41, "hole_frohlich_coupling": 1.22, "hole_polaron_binding_meV": 35, "hole_polaron_mass_m_e": 0.83, "mean_longitudinal_polar_phonon_meV": 28}, "structure": {"cell": {"a": 4.348, "c": 7.061}, "sites": [["Li", "1a", 0, 0, 0], ["Li", "2d", "1/3", "2/3", 0.1385], ["La", "1b", 0, 0, 0.5], ["As", "2d", "1/3", "2/3", 0.7608]], "relaxed_in": "r²SCAN", "starting_structure": "a calculated one from the Materials Project"}, "ground_state": {"method": "r²SCAN", "program": "dft", "energy_above_hull_meV_per_atom": 0, "magnetic_order": "none"}, "notes_on_the_results": {"notes": ["ε∞ is 10.69 and ε₀ is 27.2, and 1/ε∞ − 1/ε₀, as a mean over directions, is 0.0568. The longitudinal polar modes that screen most lie between 17 and 44 meV.", "Electrons, at L: the conductivity mass is 0.35, and α uses ⟨√m⟩² = 0.40. Summed over the polar modes, α is 0.80, and with a mean phonon of 28 meV the length √(ħ/2mω) is 18.4 Å. The polaron is bound by 22.8 meV, and its mass is 0.41. With the band's anisotropy, the coupling is taken to add to the polaron's mass as α = 0.94 would in a round band. By direction and band, the masses run from about 0.23 to 1.5 or more, so one mass stands for them only roughly.", "Holes, at Γ: the conductivity mass is 0.54, and α uses ⟨√m⟩² = 0.94. Summed over the polar modes, α is 1.22, and with a mean phonon of 28 meV the length √(ħ/2mω) is 12.0 Å. The polaron is bound by 34.8 meV, and its mass is 0.83. With the band's anisotropy, the coupling is taken to add to the polaron's mass as α = 2.21 would in a round band. By direction and band, the masses run from about 0.17 to 3.6 or more, so one mass stands for them only roughly.", "With so narrow a calculated gap, ε∞ and a light band's mass can be far off, and the polarons' values with them.", "The remaining notes are on the crystal's structure and ground state.", "At its size, the gap in r²SCAN is typically 20 to 40% too narrow, by our tests, and can be under half the real one."]}, "run_times": {"this_property": ["r²SCAN DFPT Γ-point phonons, permittivity and Born charges with their ground state (6 atoms, 240 k-points, 756-point k-mesh for the density and further k-points of its own for the field's response): 28 s on 16 vCPUs (AMD EPYC).", "r²SCAN single point with band energies, 2 runs (6 atoms, 240 k-points): 6 s (bands at 56 k-points) and 7 s (bands at 98 k-points) on 4 vCPUs (AMD EPYC).", "Together these used 8.3 vCPU-minutes."]}}